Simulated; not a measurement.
{"material": "CaGe on AlGaN₂(000-1)", "family": "contacts to nitride semiconductors", "design": {"semiconductor": "AlGaN2", "face": "(000-1)", "contact": "CaGe"}, "name": "CaGe on AlGaN₂(000-1)", "semiconductor": "AlGaN2", "semiconductor_face": "(000-1)", "contact": "CaGe", "contact_structure": "CrB type", "contact_space_group": "Cmcm", "spin": "none, so any magnetic order is left out", "terminating_element": null, "segregated_element": null, "method": "Periodic cells of alternating semiconductor and contact, each with two interfaces and its own orientation of the contact, which takes the strain. The learned potential PET-MAD chose each cell's endings and arrangement. Our DFT code then relaxed all but the semiconductor's middle in r²SCAN (PAW, 480 eV). A barrier joins r²SCAN's Fermi level to the bulk's HSE06 band edges through the electrostatic potential in that middle, with spin–orbit coupling in the valence edge. It is the named face's, and the interface energy is the mean of that face's and the opposite one's. The interface energy is against the bulk semiconductor and the strained contact, whose strain energy is the learned potential's, at the chemical potentials given, which are in the middle of any range that is left free, and against the pure element for any added atoms. That with no reservoir has each cell at the potentials that favour it least, of those that the two crystals allow with the difference between the two mixed elements held as given. A relaxation has settled once its forces are under 0.12 eV/Å and the next step promises under 0.03 eV, or once they are under 0.35 eV/Å and two steps have gained under 0.03 eV.", "check_against_measurements": {"summary": "This method failed its comparison with measurements on such contacts. Against published electron barriers of 13 contacts on GaN and AlN, it was 1.16 eV off (root mean square), though studies of n-type and p-type layers differ by more than that among themselves. Within one study, the difference between two contacts was 1.00 eV off, which is worse than the 0.42 eV of predicting none. AlGaN₂, BN, most compounds and interface energies are unchecked. That comparison came before the search was made to favour stoichiometric faces, and a rerun of most of its cases was still worse than predicting none. The calculated gaps of GaN and AlN are 3.15 and 5.61 eV, against a measured 3.43 (Liu et al., MRS Proceedings) and 6.02 (Physical Review B 82, 075208, 2010). So these values are this method's, and aren't known to be a real contact's.", "properties": {}}, "notes": ["across this face the ordered alloy is a stack of pure planes, and each face is tried with only three of its four endings, so which parent compound's layer the contact meets, and a surplus of up to a plane, needn't be a preference", "on this polar face the barrier is rough, as the potential's slope in the semiconductor's middle is followed in a straight line to the face", "every interface is clean and at 0 K; the search lets the outer 3 to 4 Å of each crystal mix, which for a reactive metal can take up most or all of the contact, as that may be only 11 Å thick", "the search is short and can miss the lowest arrangement, and the barriers have no image lowering or band bending", "the k-mesh is shifted to leave out the zone's centre, so states at a band's very edge aren't sampled; a negative barrier means that the Fermi level lies in the band, and its size is rough", "VASP supplied the band edges' small steps from the k-mesh to the true extrema, and the spin–orbit shift", "the two mixed elements' chemical potentials differ as the energies of formation of AlN and GaN do, or as nearly as the contact allows", "in choosing the cells, any more or less N than a stoichiometric face has was priced at whichever end of the semiconductor's range of chemical potentials favours it least", "AlGaN₂ is an ordered crystal, which stands for the alloy with equal parts", "the search could add or remove outer atoms, so the element that meets the contact needn't be the one that usually ends this face"], "electron_barrier_eV": 1.62, "hole_barrier_eV": 2.57, "hse06_band_gap_eV": 4.18, "interface_energy_J_per_m2": 1.27, "interface_energy_with_no_reservoir_J_per_m2": 1.82, "values_are": "means over the cells", "cells_without_a_result": 0, "barrier_standard_error_eV": 0.34, "barrier_standard_error_is": "from these cells' scatter", "chemical_potentials_against_the_elements_eV": {"Al": -2.6, "Ga": -0.65, "N": -0.65, "Ca": -0.76, "Ge": -0.76}, "cells": [{"contact_face": "(111)", "contact_strains_percent": [4.2, -3.1], "area_angstrom2": 68.5, "formula": "Al32Ca21Ga32Ge18N66", "electron_barrier_eV": 1.96, "hole_barrier_eV": 2.23, "interface_energy_J_per_m2": 1.21, "rough_electron_barrier_at_the_opposite_face_eV": 1.01, "k_mesh": [4, 4, 1], "largest_force_eV_per_angstrom": 0.081, "relaxation_settled": true, "thickest_mixed_layer_angstrom": 0.0, "contact_atoms": 39, "contact_atoms_over_3.6_angstrom_from_the_semiconductors": 26, "structure_from_the_learned_potential": {"lattice_angstrom": [[-3.145, 5.448, 0.0], [-7.864, -8.172, 0.0], [-3.277, -3.542, 35.527]], "species": ["Ca", "Ca", "Ge", "Ge", "Ge", "Ge", "Ca", "Ca", "Ge", "Ca", "Ge", "Ca", "N", "N", "Ga", "Ga", "Ga", "N", "N", "N", "N", "N", "Ga", "N", "Ga", "N", "Ga", "N", "Ga", "Ga", "Al", "Al", "Al", "Al", "Al", "Al", "Al", "Al", "N", "N", "N", "N", "N", "N", "N", "N", "Ga", "Ga", "Ga", "Ga", "Ga", "Ga", "Ga", "Ga", "N", "N", "N", "N", "N", "N", "N", "N", "Al", "Al", "Al", "Al", "Al", "Al", "Al", "Al", "N", "N", "N", "N", "N", "N", "N", "N", "Ga", "Ga", "Ga", "Ga", "Ga", "Ga", "Ga", "Ga", "N", "N", "N", "N", "N", "N", "N", "N", "Al", "Al", "Al", "Al", "Al", "Al", "Al", "Al", "N", "N", "N", "N", "N", "N", "N", "N", "Ga", "Ga", "Ga", "Ga", "Ga", "Ga", "Ga", "Ga", "N", "N", "N", "N", "N", "N", "N", "N", "Al", "Al", "Al", "Al", "Al", "Al", "Al", "Al", "N", "N", "N", "N", "N", "N", "N", "N", "Ca", "Ca", "Ca", "Ca", "Ca", "Ge", "Ge", "Ge", "Ge", "Ca", "Ca", "Ca", "Ca", "Ge", "Ge", "Ge", "Ge", "Ca", "Ca", "Ca", "Ca", "Ge", "Ge", "Ge", "Ge", "Ca", "Ca"], "cartesian_positions_angstrom": [[-8.015, -2.584, -13.512], [-4.031, 1.467, -13.506], [-6.931, -5.557, -13.438], [-3.065, -1.616, -13.24], [-10.396, -1.911, -11.697], [-3.433, -3.117, -10.916], [-9.403, -4.946, -11.235], [-5.418, -0.8, -11.119], [-8.003, -2.226, -10.226], [-1.759, -0.608, -10.719], [-4.114, 1.709, -10.425], [-5.943, -4.91, -10.631], [-7.846, -4.08, -9.83], [-3.393, 3.37, -9.897], [-7.89, -4.448, -7.974], [-3.186, 3.578, -8.039], [-4.692, 0.922, -8.08], [-6.332, -5.442, -7.318], [-4.755, -2.67, -7.295], [-3.143, -0.057, -7.345], [-3.08, 5.426, -7.373], [-6.244, -0.001, -7.3], [-9.352, -1.808, -8.049], [-9.436, -5.416, -7.299], [-6.37, -1.809, -7.994], [-4.755, 2.706, -7.28], [-3.166, -1.896, -8.068], [-7.865, -2.702, -7.168], [-1.544, 0.912, -7.572], [-4.708, -4.525, -7.516], [-7.86, -2.713, -5.327], [-6.249, -0.008, -5.363], [-4.726, 2.717, -5.397], [-6.332, -5.466, -5.371], [-4.725, -2.682, -5.355], [-3.161, -0.03, -5.389], [-9.439, -5.418, -5.37], [0.042, -0.025, -5.398], [-9.445, -1.814, -4.808], [-4.721, -4.54, -4.9], [-3.147, -1.822, -4.817], [-7.87, -4.54, -4.804], [-6.286, -1.803, -4.798], [-4.701, 0.904, -4.823], [-3.152, 3.628, -4.83], [-1.564, 0.898, -4.906], [-9.436, -1.816, -2.846], [-4.718, -4.54, -2.846], [-3.145, -1.816, -2.846], [-7.864, -4.54, -2.846], [-6.291, -1.816, -2.846], [-4.718, 0.908, -2.846], [-3.145, 3.632, -2.846], [-1.573, 0.908, -2.846], [-7.864, -2.724, -2.178], [-6.291, 0.0, -2.178], [-4.718, 2.724, -2.178], [-6.291, -5.448, -2.178], [-4.718, -2.724, -2.178], [-3.145, 0.0, -2.178], [-9.436, -5.448, -2.178], [0.0, 0.0, -2.178], [-7.864, -2.724, -0.286], [-6.291, 0.0, -0.286], [-4.718, 2.724, -0.286], [-6.291, -5.448, -0.286], [-4.718, -2.724, -0.286], [-3.145, 0.0, -0.286], [-9.436, -5.448, -0.286], [0.0, 0.0, -0.286], [-9.436, -1.816, 0.286], [-4.718, -4.54, 0.286], [-3.145, -1.816, 0.286], [-7.864, -4.54, 0.286], [-6.291, -1.816, 0.286], [-4.718, 0.908, 0.286], [-3.145, 3.632, 0.286], [-1.573, 0.908, 0.286], [-9.436, -1.816, 2.252], [-4.718, -4.54, 2.252], [-3.145, -1.816, 2.252], [-7.864, -4.54, 2.252], [-6.291, -1.816, 2.252], [-4.718, 0.908, 2.252], [-3.145, 3.632, 2.252], [-1.573, 0.908, 2.252], [-7.864, -2.724, 2.919], [-6.291, 0.0, 2.919], [-4.718, 2.724, 2.919], [-6.291, -5.448, 2.919], [-4.718, -2.724, 2.919], [-3.145, 0.0, 2.919], [-9.436, -5.448, 2.919], [0.0, 0.0, 2.919], [-7.866, -2.727, 4.815], [-6.295, -0.004, 4.806], [-4.716, 2.729, 4.811], [-6.294, -5.449, 4.817], [-4.718, -2.722, 4.805], [-3.139, 0.0, 4.805], [-9.431, -5.445, 4.812], [0.005, 0.001, 4.816], [-9.436, -1.817, 5.403], [-4.72, -4.537, 5.382], [-3.149, -1.813, 5.385], [-7.865, -4.54, 5.41], [-6.294, -1.821, 5.39], [-4.718, 0.904, 5.358], [-3.138, 3.632, 5.396], [-1.569, 0.912, 5.395], [-4.718, 0.903, 7.29], [-6.3, -1.839, 7.347], [-4.728, -4.522, 7.333], [-9.437, -1.815, 7.37], [-1.562, 0.923, 7.352], [-3.159, -1.811, 7.343], [-3.131, 3.626, 7.359], [-7.856, -4.536, 7.382], [-6.292, -0.001, 7.964], [-6.272, -5.444, 8.019], [-7.869, -2.719, 8.054], [-3.148, 0.024, 7.99], [-4.724, 2.705, 7.946], [-9.423, -5.448, 8.076], [-0.013, -0.007, 8.036], [-4.725, -2.72, 8.04], [-6.311, -0.008, 9.807], [-3.196, -0.004, 9.852], [-6.241, -5.448, 9.91], [-4.765, 2.677, 9.8], [-7.91, -2.687, 9.96], [-9.374, -5.39, 9.98], [0.02, -0.04, 9.918], [-4.672, -2.692, 9.956], [-7.774, -4.528, 10.58], [-3.098, -1.782, 10.423], [-3.218, 3.569, 10.519], [-9.484, -1.798, 10.525], [-4.738, 0.898, 10.558], [-4.686, -4.53, 10.599], [-1.58, 0.896, 10.707], [-6.291, -1.781, 10.603], [-3.146, 1.897, 12.221], [-6.389, -3.441, 12.288], [-6.211, 0.09, 12.414], [-1.782, -1.076, 12.138], [-10.669, -1.171, 12.482], [-9.492, -4.162, 13.648], [-6.408, 2.614, 14.13], [-5.664, -1.98, 15.132], [-1.838, 1.983, 15.126], [-3.969, 4.53, 15.522], [-7.977, 0.491, 15.62], [-4.49, 0.757, 16.091], [-8.28, -3.345, 16.143], [-10.509, -0.937, 16.348], [-6.569, 3.23, 16.524], [-10.732, -2.735, 18.241], [-6.837, 1.282, 18.247], [-5.783, -1.661, 18.389], [-1.856, 2.446, 18.366], [-5.448, 4.109, 19.109], [-9.465, -0.003, 19.147], [-8.363, -2.997, 19.286], [-4.448, 1.104, 19.238], [-8.727, -4.729, 21.236], [-4.732, -0.724, 21.096], [-6.872, 1.71, 21.263], [-10.796, -2.305, 21.37]]}, "structure_relaxed_in_r2scan": {"lattice_angstrom": [[-3.145, 5.448, 0.0], [-7.864, -8.172, 0.0], [-3.18, -3.239, 35.552]], "species": ["Ca", "Ca", "Ge", "Ge", "Ge", "Ge", "Ca", "Ca", "Ge", "Ca", "Ge", "Ca", "N", "N", "Ga", "Ga", "Ga", "N", "N", "N", "N", "N", "Ga", "N", "Ga", "N", "Ga", "N", "Ga", "Ga", "Al", "Al", "Al", "Al", "Al", "Al", "Al", "Al", "N", "N", "N", "N", "N", "N", "N", "N", "Ga", "Ga", "Ga", "Ga", "Ga", "Ga", "Ga", "Ga", "N", "N", "N", "N", "N", "N", "N", "N", "Al", "Al", "Al", "Al", "Al", "Al", "Al", "Al", "N", "N", "N", "N", "N", "N", "N", "N", "Ga", "Ga", "Ga", "Ga", "Ga", "Ga", "Ga", "Ga", "N", "N", "N", "N", "N", "N", "N", "N", "Al", "Al", "Al", "Al", "Al", "Al", "Al", "Al", "N", "N", "N", "N", "N", "N", "N", "N", "Ga", "Ga", "Ga", "Ga", "Ga", "Ga", "Ga", "Ga", "N", "N", "N", "N", "N", "N", "N", "N", "Al", "Al", "Al", "Al", "Al", "Al", "Al", "Al", "N", "N", "N", "N", "N", "N", "N", "N", "Ca", "Ca", "Ca", "Ca", "Ca", "Ge", "Ge", "Ge", "Ge", "Ca", "Ca", "Ca", "Ca", "Ge", "Ge", "Ge", "Ge", "Ca", "Ca", "Ca", "Ca", "Ge", "Ge", "Ge", "Ge", "Ca", "Ca"], "cartesian_positions_angstrom": [[-8.162, -2.762, -13.534], [-4.148, 1.229, -13.517], [-7.095, -5.764, -13.497], [-3.182, -1.84, -13.4], [-10.602, -2.112, -11.748], [-3.442, -3.453, -11.379], [-9.472, -5.124, -11.259], [-5.407, -1.078, -11.043], [-8.108, -2.331, -10.301], [-1.878, -0.861, -10.791], [-4.203, 1.546, -10.389], [-6.034, -5.085, -10.704], [-7.905, -4.165, -9.89], [-3.441, 3.215, -9.927], [-7.894, -4.443, -8.008], [-3.221, 3.561, -8.067], [-4.748, 0.938, -8.025], [-6.332, -5.445, -7.329], [-4.741, -2.679, -7.237], [-3.164, 0.017, -7.29], [-3.092, 5.423, -7.39], [-6.263, -0.003, -7.254], [-9.337, -1.814, -8.083], [-9.445, -5.406, -7.305], [-6.299, -1.801, -8.134], [-4.784, 2.738, -7.267], [-3.213, -1.818, -8.101], [-7.834, -2.692, -7.216], [-1.554, 0.924, -7.647], [-4.706, -4.513, -7.504], [-7.851, -2.709, -5.379], [-6.26, -0.012, -5.357], [-4.74, 2.731, -5.404], [-6.334, -5.466, -5.384], [-4.725, -2.681, -5.35], [-3.159, -0.004, -5.381], [-9.443, -5.417, -5.39], [0.034, -0.021, -5.422], [-9.443, -1.818, -4.811], [-4.731, -4.544, -4.852], [-3.15, -1.804, -4.791], [-7.872, -4.535, -4.803], [-6.291, -1.805, -4.777], [-4.713, 0.916, -4.798], [-3.153, 3.634, -4.82], [-1.557, 0.908, -4.864], [-9.436, -1.816, -2.846], [-4.718, -4.54, -2.846], [-3.145, -1.816, -2.846], [-7.864, -4.54, -2.846], [-6.291, -1.816, -2.846], [-4.718, 0.908, -2.846], [-3.145, 3.632, -2.846], [-1.573, 0.908, -2.846], [-7.864, -2.724, -2.178], [-6.291, 0.0, -2.178], [-4.718, 2.724, -2.178], [-6.291, -5.448, -2.178], [-4.718, -2.724, -2.178], [-3.145, 0.0, -2.178], [-9.436, -5.448, -2.178], [0.0, 0.0, -2.178], [-7.864, -2.724, -0.286], [-6.291, 0.0, -0.286], [-4.718, 2.724, -0.286], [-6.291, -5.448, -0.286], [-4.718, -2.724, -0.286], [-3.145, 0.0, -0.286], [-9.436, -5.448, -0.286], [0.0, 0.0, -0.286], [-9.436, -1.816, 0.286], [-4.718, -4.54, 0.286], [-3.145, -1.816, 0.286], [-7.864, -4.54, 0.286], [-6.291, -1.816, 0.286], [-4.718, 0.908, 0.286], [-3.145, 3.632, 0.286], [-1.573, 0.908, 0.286], [-9.436, -1.816, 2.252], [-4.718, -4.54, 2.252], [-3.145, -1.816, 2.252], [-7.864, -4.54, 2.252], [-6.291, -1.816, 2.252], [-4.718, 0.908, 2.252], [-3.145, 3.632, 2.252], [-1.573, 0.908, 2.252], [-7.864, -2.724, 2.919], [-6.291, 0.0, 2.919], [-4.718, 2.724, 2.919], [-6.291, -5.448, 2.919], [-4.718, -2.724, 2.919], [-3.145, 0.0, 2.919], [-9.436, -5.448, 2.919], [0.0, 0.0, 2.919], [-7.868, -2.731, 4.821], [-6.296, -0.008, 4.81], [-4.717, 2.725, 4.816], [-6.295, -5.452, 4.823], [-4.72, -2.725, 4.81], [-3.14, -0.004, 4.81], [-9.432, -5.448, 4.818], [0.004, -0.004, 4.82], [-9.438, -1.822, 5.396], [-4.719, -4.54, 5.376], [-3.15, -1.817, 5.381], [-7.866, -4.544, 5.406], [-6.295, -1.825, 5.385], [-4.719, 0.899, 5.353], [-3.139, 3.627, 5.394], [-1.57, 0.908, 5.39], [-4.716, 0.893, 7.294], [-6.3, -1.845, 7.35], [-4.726, -4.531, 7.337], [-9.438, -1.824, 7.372], [-1.561, 0.916, 7.356], [-3.157, -1.819, 7.348], [-3.13, 3.616, 7.366], [-7.855, -4.543, 7.389], [-6.288, -0.008, 7.954], [-6.271, -5.454, 8.004], [-7.869, -2.725, 8.04], [-3.145, 0.015, 7.981], [-4.723, 2.695, 7.939], [-9.423, -5.458, 8.069], [-0.013, -0.017, 8.027], [-4.723, -2.727, 8.027], [-6.309, -0.017, 9.806], [-3.196, -0.015, 9.856], [-6.248, -5.463, 9.909], [-4.761, 2.663, 9.806], [-7.909, -2.703, 9.962], [-9.372, -5.405, 9.989], [0.016, -0.05, 9.924], [-4.677, -2.707, 9.957], [-7.773, -4.538, 10.546], [-3.101, -1.798, 10.406], [-3.219, 3.556, 10.507], [-9.485, -1.814, 10.511], [-4.739, 0.882, 10.545], [-4.688, -4.546, 10.574], [-1.58, 0.879, 10.688], [-6.293, -1.793, 10.588], [-3.133, 1.885, 12.233], [-6.376, -3.474, 12.295], [-6.254, 0.044, 12.42], [-1.794, -1.097, 12.142], [-10.627, -1.22, 12.532], [-9.466, -4.182, 13.603], [-6.461, 2.578, 14.078], [-5.678, -1.904, 15.122], [-1.826, 2.0, 15.17], [-3.923, 4.523, 15.497], [-7.988, 0.505, 15.598], [-4.466, 0.781, 16.052], [-8.282, -3.307, 16.091], [-10.524, -0.906, 16.318], [-6.556, 3.253, 16.471], [-10.726, -2.689, 18.208], [-6.848, 1.366, 18.22], [-5.809, -1.611, 18.364], [-1.885, 2.485, 18.34], [-5.469, 4.171, 19.059], [-9.472, 0.043, 19.072], [-8.371, -2.953, 19.259], [-4.485, 1.138, 19.187], [-8.721, -4.701, 21.158], [-4.764, -0.618, 21.082], [-6.909, 1.812, 21.228], [-10.815, -2.282, 21.328]]}}, {"contact_face": "(110)", "contact_strains_percent": [4.7, -6.9], "area_angstrom2": 68.5, "formula": "Al38Ca24Ga32Ge18N72", "electron_barrier_eV": 1.27, "hole_barrier_eV": 2.91, "interface_energy_J_per_m2": 1.32, "rough_electron_barrier_at_the_opposite_face_eV": 0.97, "depth_of_the_deepest_atom_whose_bonding_differs_from_the_bulks_angstrom": 5.2, "k_mesh": [6, 2, 1], "largest_force_eV_per_angstrom": 0.076, "relaxation_settled": true, "thickest_mixed_layer_angstrom": 1.0, "contact_atoms": 42, "contact_atoms_over_3.6_angstrom_from_the_semiconductors": 30, "structure_from_the_learned_potential": {"lattice_angstrom": [[4.718, 2.724, 0.0], [-6.291, 10.896, 0.0], [-4.228, 3.952, 38.269]], "species": ["Ge", "Ge", "Ge", "Ge", "Ge", "Ge", "Ca", "Ca", "Ca", "Ca", "Ca", "Ca", "N", "N", "N", "N", "N", "Al", "N", "N", "Al", "N", "Al", "Al", "Al", "Al", "Ga", "Ga", "Ga", "N", "N", "N", "N", "N", "N", "N", "Ga", "Ga", "N", "Ga", "Ga", "Ga", "Al", "Al", "Al", "Al", "Al", "Al", "Al", "Al", "N", "N", "N", "N", "N", "N", "N", "N", "Ga", "Ga", "Ga", "Ga", "Ga", "Ga", "Ga", "Ga", "N", "N", "N", "N", "N", "N", "N", "N", "Al", "Al", "Al", "Al", "Al", "Al", "Al", "Al", "N", "N", "N", "N", "N", "N", "N", "N", "Ga", "Ga", "Ga", "Ga", "Ga", "Ga", "Ga", "Ga", "N", "N", "N", "N", "N", "N", "N", "N", "Al", "Al", "Al", "Al", "Al", "Al", "Al", "Al", "N", "N", "N", "N", "N", "N", "N", "N", "Ga", "Ga", "Ga", "Ga", "Ga", "Ga", "Ga", "Ga", "N", "N", "N", "N", "N", "N", "N", "N", "Al", "Al", "Al", "Al", "Al", "Al", "Al", "Al", "N", "N", "N", "N", "N", "N", "N", "N", "Ca", "Ca", "Ca", "Ca", "Ca", "Ca", "Ge", "Ge", "Ge", "Ge", "Ge", "Ge", "Ca", "Ca", "Ca", "Ca", "Ca", "Ca", "Ge", "Ge", "Ge", "Ge", "Ge", "Ge", "Ca", "Ca", "Ca", "Ca", "Ca", "Ca"], "cartesian_positions_angstrom": [[-0.337, 4.921, -15.424], [-2.175, 8.721, -15.02], [1.954, 1.508, -15.181], [-4.512, 9.827, -15.207], [-0.577, 2.393, -14.954], [-2.605, 6.1, -14.636], [-0.053, 10.508, -13.154], [0.034, 6.988, -13.413], [4.464, 2.656, -13.345], [1.345, 3.905, -13.118], [-3.297, 10.896, -11.27], [-2.788, 5.452, -11.126], [-0.128, 9.341, -10.805], [-0.792, 12.226, -11.706], [1.519, 5.954, -11.794], [3.164, 3.256, -11.276], [-0.096, 3.538, -10.859], [-1.64, 2.482, -10.921], [-1.002, 6.461, -9.932], [-3.08, 8.925, -9.925], [-0.102, 11.13, -10.347], [1.348, 1.054, -9.895], [0.402, 5.296, -10.457], [-1.428, 8.238, -10.267], [1.554, 2.853, -10.286], [-1.532, 13.452, -10.47], [-1.442, 6.329, -8.032], [-3.125, 9.13, -7.992], [-4.75, 11.801, -7.979], [0.018, 10.931, -7.33], [-2.659, 2.102, -9.305], [0.041, 5.433, -7.202], [-1.662, 13.708, -7.303], [-1.529, 8.155, -7.356], [1.553, 2.724, -7.231], [-3.052, 5.361, -7.429], [-0.146, 3.549, -7.444], [1.761, 6.125, -7.794], [-3.147, 10.932, -7.334], [3.043, 3.85, -7.765], [0.07, 9.093, -7.72], [-1.626, 11.884, -8.191], [0.007, 10.927, -5.4], [-3.135, 10.914, -5.424], [1.61, 8.171, -5.407], [-1.58, 8.177, -5.402], [3.11, 5.422, -5.251], [-0.013, 5.483, -5.326], [0.001, -0.011, -5.402], [1.591, 2.668, -5.33], [-1.563, 11.805, -4.832], [-4.725, 11.782, -4.82], [0.024, 9.074, -4.899], [-3.132, 9.09, -4.854], [1.569, 6.374, -4.82], [-1.581, 6.367, -4.833], [3.136, 3.614, -4.812], [-0.015, 3.623, -4.864], [-1.573, 11.804, -2.846], [-4.718, 11.804, -2.846], [0.0, 9.08, -2.846], [-3.145, 9.08, -2.846], [1.573, 6.356, -2.846], [-1.573, 6.356, -2.846], [3.145, 3.632, -2.846], [0.0, 3.632, -2.846], [0.0, 10.896, -2.178], [-3.145, 10.896, -2.178], [1.573, 8.172, -2.178], [-1.573, 8.172, -2.178], [3.145, 5.448, -2.178], [0.0, 5.448, -2.178], [0.0, 0.0, -2.178], [1.573, 2.724, -2.178], [0.0, 10.896, -0.286], [-3.145, 10.896, -0.286], [1.573, 8.172, -0.286], [-1.573, 8.172, -0.286], [3.145, 5.448, -0.286], [0.0, 5.448, -0.286], [0.0, 0.0, -0.286], [1.573, 2.724, -0.286], [-1.573, 11.804, 0.286], [-4.718, 11.804, 0.286], [0.0, 9.08, 0.286], [-3.145, 9.08, 0.286], [1.573, 6.356, 0.286], [-1.573, 6.356, 0.286], [3.145, 3.632, 0.286], [0.0, 3.632, 0.286], [-1.573, 11.804, 2.252], [-4.718, 11.804, 2.252], [0.0, 9.08, 2.252], [-3.145, 9.08, 2.252], [1.573, 6.356, 2.252], [-1.573, 6.356, 2.252], [3.145, 3.632, 2.252], [0.0, 3.632, 2.252], [0.0, 10.896, 2.919], [-3.145, 10.896, 2.919], [1.573, 8.172, 2.919], [-1.573, 8.172, 2.919], [3.145, 5.448, 2.919], [0.0, 5.448, 2.919], [0.0, 0.0, 2.919], [1.573, 2.724, 2.919], [-0.005, 10.9, 4.804], [-3.15, 10.9, 4.807], [1.572, 8.17, 4.803], [-1.572, 8.171, 4.804], [3.145, 5.445, 4.815], [0.007, 5.442, 4.807], [0.008, 0.002, 4.815], [1.576, 2.732, 4.818], [-1.582, 11.807, 5.397], [-4.716, 11.815, 5.411], [0.0, 9.083, 5.372], [-3.149, 9.084, 5.371], [1.574, 6.352, 5.396], [-1.568, 6.345, 5.369], [3.155, 3.63, 5.411], [-0.002, 3.627, 5.41], [-1.576, 6.331, 7.308], [-3.17, 9.096, 7.31], [-0.004, 9.081, 7.317], [1.579, 6.34, 7.351], [0.014, 3.632, 7.372], [-1.58, 11.82, 7.355], [3.161, 3.642, 7.375], [1.58, 0.919, 7.374], [-1.597, 8.161, 7.912], [1.566, 8.161, 7.977], [-0.01, 10.899, 7.985], [-0.004, 5.451, 8.035], [-3.142, 10.897, 8.044], [-1.559, 2.73, 8.066], [1.592, 2.735, 8.072], [0.01, 0.013, 8.07], [-1.643, 8.127, 9.754], [1.517, 8.184, 9.852], [-0.049, 5.51, 9.916], [-0.011, 10.844, 9.861], [-3.111, 10.831, 9.926], [-1.552, 2.783, 9.947], [1.615, 2.752, 9.948], [-6.232, 10.893, 9.952], [-0.065, 9.042, 10.409], [-1.634, 6.373, 10.522], [1.577, 6.386, 10.579], [-3.155, 9.026, 10.537], [-1.541, 11.801, 10.595], [0.035, 3.659, 10.631], [-4.679, 11.825, 10.641], [3.186, 3.66, 10.686], [-3.077, 12.391, 12.319], [1.297, 4.802, 12.317], [-1.174, 8.476, 12.328], [-0.059, 1.811, 12.437], [-4.51, 9.128, 12.555], [-2.268, 5.22, 12.559], [-0.131, 6.584, 14.424], [-2.281, 10.284, 14.44], [1.934, 2.968, 14.543], [-0.5, 3.957, 14.755], [-4.732, 11.268, 14.776], [-2.636, 7.608, 14.756], [1.968, 5.411, 16.248], [-0.17, 9.038, 16.217], [-2.238, 12.667, 16.285], [-1.322, 5.946, 17.174], [-3.435, 9.566, 17.208], [0.787, 2.293, 17.265], [1.101, 7.363, 18.612], [-1.018, 10.966, 18.64], [3.224, 3.683, 18.688], [0.848, 4.766, 19.067], [-1.298, 8.385, 19.079], [-3.382, 11.998, 19.178], [-1.428, 3.465, 20.393], [-3.601, 7.06, 20.522], [-5.688, 10.67, 20.631], [-0.014, 6.685, 21.42], [-2.183, 10.263, 21.52], [2.087, 3.075, 21.548]]}, "structure_relaxed_in_r2scan": {"lattice_angstrom": [[4.718, 2.724, 0.0], [-6.291, 10.896, 0.0], [-4.52, 3.836, 38.246]], "species": ["Ge", "Ge", "Ge", "Ge", "Ge", "Ge", "Ca", "Ca", "Ca", "Ca", "Ca", "Ca", "N", "N", "N", "N", "N", "Al", "N", "N", "Al", "N", "Al", "Al", "Al", "Al", "Ga", "Ga", "Ga", "N", "N", "N", "N", "N", "N", "N", "Ga", "Ga", "N", "Ga", "Ga", "Ga", "Al", "Al", "Al", "Al", "Al", "Al", "Al", "Al", "N", "N", "N", "N", "N", "N", "N", "N", "Ga", "Ga", "Ga", "Ga", "Ga", "Ga", "Ga", "Ga", "N", "N", "N", "N", "N", "N", "N", "N", "Al", "Al", "Al", "Al", "Al", "Al", "Al", "Al", "N", "N", "N", "N", "N", "N", "N", "N", "Ga", "Ga", "Ga", "Ga", "Ga", "Ga", "Ga", "Ga", "N", "N", "N", "N", "N", "N", "N", "N", "Al", "Al", "Al", "Al", "Al", "Al", "Al", "Al", "N", "N", "N", "N", "N", "N", "N", "N", "Ga", "Ga", "Ga", "Ga", "Ga", "Ga", "Ga", "Ga", "N", "N", "N", "N", "N", "N", "N", "N", "Al", "Al", "Al", "Al", "Al", "Al", "Al", "Al", "N", "N", "N", "N", "N", "N", "N", "N", "Ca", "Ca", "Ca", "Ca", "Ca", "Ca", "Ge", "Ge", "Ge", "Ge", "Ge", "Ge", "Ca", "Ca", "Ca", "Ca", "Ca", "Ca", "Ge", "Ge", "Ge", "Ge", "Ge", "Ge", "Ca", "Ca", "Ca", "Ca", "Ca", "Ca"], "cartesian_positions_angstrom": [[0.016, 5.148, -15.384], [-1.822, 8.741, -15.448], [2.357, 1.757, -15.28], [-3.838, 10.144, -14.661], [-0.108, 2.612, -14.709], [-2.266, 6.261, -14.686], [-0.274, 10.471, -13.417], [0.228, 7.246, -13.172], [4.698, 2.618, -13.202], [2.01, 4.334, -13.312], [-3.218, 10.522, -11.321], [-2.855, 5.428, -10.619], [-0.199, 9.032, -11.592], [-0.915, 11.924, -11.606], [1.698, 5.954, -11.666], [3.248, 3.265, -11.104], [0.027, 3.465, -10.183], [-1.538, 2.468, -10.663], [-0.845, 6.44, -9.869], [-3.05, 8.564, -9.978], [-0.007, 10.634, -10.54], [1.462, 0.803, -9.99], [0.564, 5.29, -10.316], [-1.225, 8.222, -10.265], [1.639, 2.548, -10.448], [-1.504, 13.182, -10.337], [-1.428, 6.372, -7.957], [-3.158, 9.015, -8.022], [-4.718, 11.775, -8.014], [-0.047, 10.964, -7.267], [-2.588, 2.377, -9.131], [0.019, 5.366, -7.2], [-1.666, 13.792, -7.284], [-1.574, 8.153, -7.255], [1.59, 2.724, -7.31], [-3.088, 5.426, -7.398], [0.022, 3.595, -8.009], [1.713, 6.234, -7.644], [-3.157, 10.865, -7.347], [3.05, 3.972, -7.694], [-0.08, 9.175, -8.065], [-1.642, 11.883, -8.107], [-0.016, 10.923, -5.402], [-3.146, 10.887, -5.435], [1.56, 8.211, -5.433], [-1.58, 8.184, -5.385], [3.114, 5.439, -5.311], [-0.034, 5.422, -5.34], [-0.017, 0.01, -5.398], [1.551, 2.692, -5.4], [-1.595, 11.82, -4.819], [-4.726, 11.792, -4.819], [-0.001, 9.093, -4.822], [-3.149, 9.088, -4.806], [1.544, 6.378, -4.814], [-1.587, 6.354, -4.805], [3.111, 3.624, -4.797], [-0.019, 3.603, -4.801], [-1.573, 11.804, -2.846], [-4.718, 11.804, -2.846], [0.0, 9.08, -2.846], [-3.145, 9.08, -2.846], [1.573, 6.356, -2.846], [-1.573, 6.356, -2.846], [3.145, 3.632, -2.846], [0.0, 3.632, -2.846], [0.0, 10.896, -2.178], [-3.145, 10.896, -2.178], [1.573, 8.172, -2.178], [-1.573, 8.172, -2.178], [3.145, 5.448, -2.178], [0.0, 5.448, -2.178], [0.0, 0.0, -2.178], [1.573, 2.724, -2.178], [0.0, 10.896, -0.286], [-3.145, 10.896, -0.286], [1.573, 8.172, -0.286], [-1.573, 8.172, -0.286], [3.145, 5.448, -0.286], [0.0, 5.448, -0.286], [0.0, 0.0, -0.286], [1.573, 2.724, -0.286], [-1.573, 11.804, 0.286], [-4.718, 11.804, 0.286], [0.0, 9.08, 0.286], [-3.145, 9.08, 0.286], [1.573, 6.356, 0.286], [-1.573, 6.356, 0.286], [3.145, 3.632, 0.286], [0.0, 3.632, 0.286], [-1.573, 11.804, 2.252], [-4.718, 11.804, 2.252], [0.0, 9.08, 2.252], [-3.145, 9.08, 2.252], [1.573, 6.356, 2.252], [-1.573, 6.356, 2.252], [3.145, 3.632, 2.252], [0.0, 3.632, 2.252], [0.0, 10.896, 2.919], [-3.145, 10.896, 2.919], [1.573, 8.172, 2.919], [-1.573, 8.172, 2.919], [3.145, 5.448, 2.919], [0.0, 5.448, 2.919], [0.0, 0.0, 2.919], [1.573, 2.724, 2.919], [-0.009, 10.898, 4.807], [-3.15, 10.903, 4.811], [1.569, 8.165, 4.807], [-1.578, 8.17, 4.808], [3.148, 5.446, 4.819], [0.003, 5.441, 4.811], [-0.0, 0.004, 4.819], [1.575, 2.726, 4.822], [-1.581, 11.811, 5.391], [-4.72, 11.809, 5.406], [-0.002, 9.08, 5.363], [-3.155, 9.087, 5.363], [1.574, 6.346, 5.389], [-1.572, 6.346, 5.362], [3.147, 3.633, 5.407], [0.002, 3.628, 5.405], [-1.581, 6.329, 7.311], [-3.174, 9.09, 7.314], [-0.009, 9.077, 7.318], [1.575, 6.341, 7.356], [0.009, 3.631, 7.376], [-1.585, 11.816, 7.358], [3.158, 3.64, 7.379], [1.576, 0.918, 7.378], [-1.6, 8.158, 7.906], [1.561, 8.162, 7.968], [-0.015, 10.893, 7.972], [-0.008, 5.451, 8.021], [-3.147, 10.891, 8.025], [-1.564, 2.728, 8.05], [1.588, 2.734, 8.057], [0.008, 0.009, 8.052], [-1.651, 8.125, 9.758], [1.51, 8.178, 9.859], [-0.055, 5.504, 9.917], [-0.023, 10.841, 9.864], [-3.122, 10.827, 9.924], [-1.557, 2.776, 9.952], [1.608, 2.749, 9.955], [-6.238, 10.891, 9.954], [-0.073, 9.039, 10.403], [-1.64, 6.367, 10.508], [1.573, 6.38, 10.555], [-3.166, 9.021, 10.513], [-1.55, 11.799, 10.562], [0.029, 3.658, 10.605], [-4.682, 11.821, 10.608], [3.185, 3.658, 10.657], [-3.092, 12.36, 12.323], [1.265, 4.799, 12.326], [-1.183, 8.443, 12.339], [-0.092, 1.788, 12.472], [-4.513, 9.073, 12.583], [-2.302, 5.229, 12.593], [-0.125, 6.579, 14.418], [-2.266, 10.274, 14.414], [1.937, 2.966, 14.5], [-0.49, 3.968, 14.772], [-4.708, 11.262, 14.768], [-2.616, 7.605, 14.777], [1.992, 5.424, 16.26], [-0.135, 9.04, 16.232], [-2.206, 12.68, 16.256], [-1.281, 5.959, 17.239], [-3.388, 9.574, 17.222], [0.812, 2.324, 17.267], [1.155, 7.371, 18.644], [-0.96, 10.974, 18.612], [3.241, 3.722, 18.615], [0.905, 4.804, 19.165], [-1.221, 8.422, 19.146], [-3.31, 12.028, 19.132], [-1.37, 3.488, 20.562], [-3.523, 7.115, 20.565], [-5.609, 10.681, 20.523], [0.134, 6.788, 21.536], [-2.113, 10.336, 21.572], [2.213, 3.087, 21.462]]}}], "notes_on_the_results": {"notes": ["the search could add or remove atoms at the chemical potentials given, as if from a reservoir, and the interface energy includes what that gained; had the two crystals been their only source, with pure elements left over or the alloy's proportions shifted, the same cells would give 1.82 J/m², or less if those elements reacted in turn"]}, "run_times": ["structure search with the learned potential PET-MAD, 4 runs (169 to 185 atoms): 578 to 827 s each on 16 vCPUs (Intel Xeon).", "r²SCAN relaxation in our DFT code, 2 runs (169 to 184 atoms): 408 to 1,126 s each on 16 vCPUs (Intel Xeon).", "r²SCAN single point in our DFT code (169 atoms): 1,388 s on 16 vCPUs (Intel Xeon).", "r²SCAN single point in our DFT code (184 atoms): 325 s on 16 vCPUs (Intel Xeon)."]}